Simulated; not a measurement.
{"formula": "Ba3CaSi2", "space_group": "Ibam", "property": "point defect", "of": {"defect": "B on Si's site"}, "method": {"name": "r²SCAN supercell at one k-point, searched from several starting structures in PBEsol, corrected for its size, and set against HSE06's band edges", "program": "VASP 6.6.1, with our DFT code for the band edges and the permittivity, and pydefect 0.10.1 for the correction", "known_error": "Twenty-four acceptors' levels were 0.26 eV from measured ones on average, and mostly too deep; formation energies were 0.5 eV off for Schottky and Frenkel pairs, nearly all in halides, and a like calculation of neutral oxygen vacancies was 0.8 eV off."}, "notes": ["Charges from +3 to −1 were calculated, in a supercell of 48 atoms whose images lie 10.6 Å apart. There, at one mean-value k-point, away from Γ, VASP relaxed 19 defect structures with PBEsol, and then, with r²SCAN, the best at each charge that the defect held. A relaxation stops, often at its first step in the second functional, once it is predicted to gain under 4 meV more in the first or 8 meV in the second, and that gain is counted. One that runs out of steps may have up to 50 meV left. The size correction (after Kumagai and Oba) uses a static permittivity of 21 to 63 by axis, from our DFT code's perturbation theory with r²SCAN. That functional gives this crystal a direct gap of only 0.15 eV, so the permittivity is a rough one, from a coarse k-mesh that avoids the points of high symmetry."], "caution": "Some of these results are doubtful; see the notes after them.", "values": {"host_band_gap_eV": 0.34, "stable_charges": [2, 0], "further_charges_may_be_stable": true, "transition_levels": [{"charges": "+2/0", "above_valence_band_eV": 0.01, "below_conduction_band_eV": 0.34}], "formation_energy_with_fermi_level_at_valence_band_top_eV": {"+3": 2.36, "+2": 2.19, "+1": 2.36, "0": 2.2, "-1": 2.59}, "formation_energy_with_fermi_level_in_mid_gap_eV": 2.2, "growth_for_these_energies": {"favours_the_defect": "most", "chemical_potentials_from_elements_at_0_K_eV": {"B": -0.59, "Si": -1.34}, "in_equilibrium_with": ["the phases into which the crystal would decompose, in its place", "elemental Ba", "solid Ba₂Si from the Materials Project", "solid BaB₆ from the Materials Project"]}, "unpaired_electrons": {"+2": 1, "0": 1}}, "structure": {"cell": {"a": 7.693, "b": 16.066, "c": 7.276}, "sites": [["Ba", "4a", 0, 0, 0.25], ["Ba", "8j", 0.204, 0.313, 0], ["Ca", "4b", 0.5, 0, 0.25], ["Si", "8j", 0.2225, 0.6131, 0]], "relaxed_in": "r²SCAN", "starting_structure": "a calculated one from the Alexandria database"}, "ground_state": {"method": "r²SCAN", "program": "our DFT code", "energy_above_hull_meV_per_atom": 44, "magnetic_order": "none"}, "notes_on_the_results": {"notes": ["Aligned by the mean electrostatic potential, HSE06's valence-band top lies 0.18 eV below r²SCAN's, and its conduction-band bottom 0.03 eV above r²SCAN's, whose gap is 0.13 eV with the supercell's settings. Unless it is said below, a deep level stays put while those edges move, so its depth changes by that edge's shift.", "The level (+2/0) takes more than one electron at once (negative U), and there the charge +1 lies 0.17 eV higher. No negative state was found to be stable in the gap (though the crossing (0/−1) lies only 0.05 eV inside the conduction band).", "At a charge of 0, with one unpaired electron and 56% of the atoms' spin on one B, it has 2 Ca at 2.84 Å and 5 Ba at 3.09 to 4.00 Å, where Si had 2 Ca at 3.09 Å and 6 Ba at 3.26 to 3.83 Å (of which 1 Ba is now 4.08 Å away). At a charge of +2, with one unpaired electron and 39% of the atoms' spin on one B, it has 1 Si at 1.93 Å, 1 Ca at 2.77 Å and 3 Ba at 2.96 to 3.37 Å, where Si had 2 Ca at 3.09 Å and 6 Ba at 3.26 to 3.83 Å (of which 3 Ba are now 5.22 to 5.67 Å away and 1 Ca is now 5.15 Å away), and lies 3.4 Å off the site, and one Ba atom has moved 1.0 Å off its site.", "These energies put the crystal 44 meV per atom above its competing phases of other formulas, so it is taken as level with them, which narrows the chemical potentials' range or fixes them.", "That near the valence-band top, and at so high a charge, (+2/0) may not lie in the gap at all, given the error of the correction for the cell's size.", "At a charge of +3, where it isn't stable, the last carriers may be the band's own, which only so small a cell holds near the defect. The level (+2/0) lies inside r²SCAN's own valence band, and would leave the gap if it moved with that edge to HSE06's. By a count of its electrons this B is a single acceptor, with a closed shell at a charge of −1. That misses being stable by no more than this method can err, so it may well be stable. At a charge of +2 it has moved so far that it is really an interstitial beside a vacancy. Only the nearest neighbours are listed, so longer bonds may be left out.", "The remaining notes are on the crystal's structure and ground state.", "In r²SCAN, a gap as narrow as this crystal's is often half the real one, or less."]}, "run_times": {"this_property": ["Our DFT code, r²SCAN single point, 2 runs (12 atoms): 5 s (24 k-points) and 9 s (96 k-points) on 4 vCPUs (AMD EPYC).", "Our DFT code, HSE06 single point with band energies, 3 runs (12 atoms, 32 k-points): from 2.4 min to 3.3 min (both of those: bands at 4 k-points) on 16 vCPUs, summing to 8.3 min.", "Our DFT code, r²SCAN single point with band energies (12 atoms, 48 k-points, bands at 4 k-points): 17 s on 4 vCPUs (Intel Xeon).", "Our DFT code, r²SCAN DFPT permittivity and Born charges with their ground state (12 atoms, 16 k-points): 2.3 min on 16 vCPUs (AMD EPYC).", "Our DFT code, r²SCAN DFPT Γ-point phonons with their ground state (12 atoms, 16 k-points): 9.3 min on 16 vCPUs (Intel Xeon).", "pydefect, finite-size charge corrections, 27 runs: 2 to 4 s each on 4 vCPUs (AMD EPYC), summing to 73 s.", "Its runs, timed or not, include those on the perfect crystal, and any on an element, but not those behind its hull of competing phases."]}}